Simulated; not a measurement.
{"formula": "AuInS2", "space_group": "P6_3/mmc", "property": "electric field gradients and quadrupole couplings", "method": {"name": "r²SCAN", "program": "dft", "known_error": "These runs use's own PAW data, which differ from the ground state's."}, "notes": ["The gradients are for atoms at rest. Vzz is the tensor's principal value of largest size. A coupling is the size of eQVzz/h, for the isotope's tabulated quadrupole moment Q (Stone, IAEA, INDC(NDS)-0833, 2021).", "Spin–orbit coupling is left out, which can move the gradients at and beside Au and In. In our tests it moved some heavy elements' by next to nothing, and Bi's in Bi₂Se₃ by over half.", "The remaining notes are on the crystal's structure and ground state.", "The gap in r²SCAN is typically 20 to 30% too narrow, by our tests."], "structure": {"cell": {"a": 3.882, "c": 14.609}, "sites": [["Au", "2c", "1/3", "2/3", 0.25], ["In", "2a", 0, 0, 0], ["S", "4f", "1/3", "2/3", 0.0937]], "relaxed_in": "r²SCAN", "starting_structure": "a calculated one, made by putting other elements into a structure from the Materials Project or the Crystallography Open Database and relaxing it with the learned potential PET-OMat"}, "values": {"sites": {"Au": {"Vzz_1e21_V_per_m2": -49.9, "asymmetry": 0.0, "Vzz_axis": "along c (towards a neighbouring S)", "isotope": "197Au", "quadrupole_coupling_size_MHz": 660, "highest_NQR_line_MHz": 330}, "In": {"Vzz_1e21_V_per_m2": 2.3, "asymmetry": 0.0, "isotope": "115In", "quadrupole_coupling_size_MHz": 42.9, "highest_NQR_line_MHz": 7.15}, "S": {"Vzz_1e21_V_per_m2": 4.29, "asymmetry": 0.0, "isotope": "33S", "quadrupole_coupling_size_MHz": 7.2, "highest_NQR_line_MHz": 3.6}}}, "ground_state": {"method": "r²SCAN", "program": "dft", "energy_above_hull_meV_per_atom": 0, "magnetic_order": "none"}, "notes_on_the_results": {"notes": ["By Löwdin's projections in the DFT code, Au's d orbitals hold 9.69 electrons, and dxy + dx²−y² − (dxz + dyz)/2 − dz² is +0.26, with z along the axis of Vzz. These counts move charge from anions to cations, so they compare only between sites with like neighbours, and to about 0.03 electron. A positive imbalance makes Vzz more positive, but uneven p orbitals, which aren't counted, often outweigh it.", "The gradient at Au is less sure than the known error says. Those of linear gold(I) were 11 to 38% too small, and those of square-planar gold(III) up to 1.9 mm/s off, most of all where the measured one is near zero."]}, "run_times": {"this_property": ["r²SCAN single point with electric field gradients (8 atoms, 300 k-points): 22 s on 4 vCPUs (Intel Xeon).", "r²SCAN single point (8 atoms, 300 k-points): 8 s on 4 vCPUs (AMD EPYC).", "Together these used 2.0 vCPU-minutes."]}}